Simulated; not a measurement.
{"formula": "Tl3UNp2S6", "space_group": "C2/m", "property": "electric field gradients and quadrupole couplings", "method": {"name": "r²SCAN+rVV10", "program": "dft", "known_error": "In our tests on 74 crystals, none a known magnet or with a U, 83 quadrupole couplings lay typically 10% from the measured ones, but small ones can be far off, and in four salts with nearly degenerate d orbitals Fe's Mössbauer splittings were mostly 1.6 to 3 times too large."}, "notes": ["The gradients are for atoms at rest. Vzz is the tensor's principal value of largest size. A coupling is the size of eQVzz/h, for the isotope's tabulated quadrupole moment Q (Stone, IAEA, INDC(NDS)-0833, 2021). A site's number counts its element's sites in the structure's order.", "Spin–orbit coupling is left out, which can move the gradients at and beside Tl, U and Np. In our tests it moved some heavy elements' by next to nothing, and Bi's in Bi₂Se₃ by over half.", "We haven't compared a gradient at Tl1 and Tl2 with measurement, so the known error doesn't cover it.", "The remaining notes are on the crystal's structure and ground state.", "A partly filled 5f shell has several states in r²SCAN, and a calculation can end in one that is up to 0.1 eV per atom above the lowest, with another gap and another ranking of the magnetic orders.", "The ground state's moments on uranium and neptunium are the spins alone, without the orbital moments that spin–orbit coupling brings. The real moments on uranium and neptunium, and their order, may be quite different, or they may vanish.", "r²SCAN+rVV10 can choose the wrong magnetic order, or give one to a crystal that really has none."], "caution": "The crystal's structure or ground state is in some doubt; see the notes after the results.", "structure": {"cell": {"a": 7.111, "b": 12.303, "c": 7.796, "beta": 107.62}, "sites": [["Tl", "2a", 0, 0, 0], ["Tl", "4g", 0, 0.3331, 0], ["U", "2d", 0, 0.5, 0.5], ["Np", "4h", 0, 0.1669, 0.5], ["S", "4i", 0.2366, 0, 0.7035], ["S", "8j", 0.2334, 0.3341, 0.7036]], "relaxed_in": "r²SCAN+rVV10", "starting_structure": "a calculated one from the Alexandria database"}, "values": {"sites": {"Tl1": {"Vzz_1e21_V_per_m2": -4.94, "asymmetry": 0.35}, "Tl2": {"Vzz_1e21_V_per_m2": -5.05, "asymmetry": 0.21}, "U": {"Vzz_1e21_V_per_m2": null}, "Np": {"Vzz_1e21_V_per_m2": null}, "S1": {"Vzz_1e21_V_per_m2": 1.34, "asymmetry": 0.27, "Vzz_axis": "at 59° to its shortest bond (to U)", "isotope": "33S", "quadrupole_coupling_size_MHz": 2.24, "highest_NQR_line_MHz": 1.13}, "S2": {"Vzz_1e21_V_per_m2": 1.42, "asymmetry": 0.2, "isotope": "33S", "quadrupole_coupling_size_MHz": 2.39, "highest_NQR_line_MHz": 1.2}}}, "ground_state": {"method": "r²SCAN+rVV10", "program": "dft", "energy_above_hull_meV_per_atom": 41, "magnetic_order": "ferromagnetic", "kind_of_order_is_decided_in_this_method": false}, "notes_on_the_results": {"notes": ["In 10²¹ V/m², Vzz comes out as +9.54 (asymmetry 0.09) at U and +13.9 (asymmetry 0.11) at Np. That isn't given as a value, since the f shell may be partly filled, and this calculation can't be relied on for which of its orbitals are filled.", "By Löwdin's projections, S1's p orbital along the axis of Vzz holds 1.52 electrons, and the two across it 1.54 each on average; S2's p orbital along the axis of Vzz holds 1.51 electrons, and the two across it 1.54 each on average. These counts move charge from anions to cations, so they compare only between sites with like neighbours, and to about 0.03 electron. In our tests an imbalance of under 0.2 electron followed the gradient poorly.", "The gradients are those of the magnetic state, whose order, uneven filling of the orbitals or slight distortion can give a site a gradient or an asymmetry that the structure's symmetry forbids. Where it makes a site's atoms differ, the largest is given. Vzz runs from +1.30 to +1.42 at S2. An NQR line leaves out the hyperfine field of that order, which would split it.", "The remaining notes are on the crystal's structure and ground state.", "The magnetic order is undecided, since an order that lay near or below parallel spins in rougher runs has no final run on this structure.", "A distortion to a lower symmetry shifts atoms by up to 0.02 Å, which is averaged out in the structure that is given.", "r²SCAN puts the filled 5f levels of uranium and neptunium too high and the empty ones too low, so the real gap may be much wider than r²SCAN's. The ground state leaves out spin–orbit coupling, which may narrow or close its gap."]}, "run_times": {"this_property": ["r²SCAN+rVV10 single point with electric field gradients, with its SCF unconverged, 2 runs (24 atoms, 72 k-points, spin-polarised): 4.5 to 9.7 min each on 16 vCPUs (AMD EPYC).", "r²SCAN+rVV10 single point with electric field gradients (24 atoms, 72 k-points, spin-polarised): 8.6 min on 32 vCPUs (AMD EPYC).", "r²SCAN+rVV10 single point, with its SCF unconverged (24 atoms, 72 k-points, spin-polarised): 5.6 min on 16 vCPUs (AMD EPYC).", "r²SCAN+rVV10 single point (24 atoms, 72 k-points, spin-polarised): 8.7 min on 32 vCPUs (AMD EPYC).", "Together these used 14 vCPU-hours."]}}